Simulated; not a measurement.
{"material": "amorphous SiO₂/largely crystalline HfO₂ with an oxide layer of 50% Nb and 50% Tm", "family": "dipole layers between amorphous silica and largely crystalline hafnia", "design": {"dopant": "Tm", "codopant": "Nb", "share": 50}, "added_cations_1e14_per_cm2": {"Nb": 3.63, "Tm": 3.63}, "method": "Learned potentials made this structure. NEP89 quenched the two films, and PET-MAD relaxed them, and then, with every mass set to 25 u, melted the middle of the stack at 5000 K, held it at 3200 K for 4.5 ps, cooled it to 1400 K in 9 ps and then to 100 K, and relaxed it. r²SCAN in our DFT code at 500 eV (PAW, Γ point, dipole correction) then relaxed it for up to 12 steps, towards 0.12 eV/Å. Atoms tagged 0 stayed where the potentials put them, and those tagged 2 moved as one body. The undoped stacks' and crystalline oxides' values were calculated beforehand in our DFT code, with the same PAW files. A threshold shift is the vacuum step of a blank, which is the same stack with a layer of HfO₂, less this stack's. The learned potential is poor for open 4f shells, so it melted Lu in place of Tm, and only the DFT relaxation tells the two apart. There Tm is trivalent, with its 4f electrons held in the core, so their levels are left out of the gap.", "check_against_measurements": "This method missed its check: for six elements, differences between mean shifts were 0.32 V off, where 0.25 was allowed and predicting no change gives 0.44. That supports a large change's direction, and not its size. The other quantities are unchecked. No measured shift was compared for Nb. No measured shift was compared for Tm.", "limits": "There is no silicon channel, gate metal or fixed charge, and the layer was put at the interface by hand. The potentials have no explicit long-range electrostatics. PET-MAD's energies favour large dipoles more than r²SCAN's do, so it probably exaggerates differences between layers. The slab's free faces can set its gap. The melt's height is fixed by an assumed volume for each oxide, which the added thickness mostly repeats.", "note": "This is one small glass. Its step scatters from glass to glass by 0.6 to 1.2 V, depending on the layer, so only the mean of many is a prediction. A state's shares are as our DFT code divides it among the atoms, and another division would give other shares.", "caution": "Some of these results are doubtful; see the notes after them.", "zero_of_the_shifts": "The blank only adds HfO₂ to HfO₂, which should shift nothing, yet its vacuum step lies 0.26 ± 0.05 V from that of the stack with no layer, for an unknown cause. So the zero of these shifts is unsure by about that much, and those from the blank were mostly more negative than the measured ones. This layer's mean shift is negative from the blank and positive from the stack with no layer, so the calculation doesn't show which way it moves a threshold.", "threshold_shift_of_all_cells_V": {"mean": -0.153, "standard_error": 0.073, "cells": 128, "mean_from_the_stack_with_no_layer": 0.112}, "r2SCAN": {"vacuum_step_hafnia_less_silica_eV": -1.408, "slab_gap_eV": 3.057, "highest_filled_state_shares": {"Si": 0.01, "O": 0.93, "Hf": 0.0, "Tm": 0.06, "Nb": 0.0}, "lowest_empty_state_shares": {"Si": 0.01, "O": 0.33, "Hf": 0.06, "Tm": 0.0, "Nb": 0.59}, "threshold_shift_V": 0.446, "largest_force_left_eV_per_angstrom": 0.201, "dopants": {"Nb": {"effective_coordination_number": 4.71, "oxygen_bond_angstrom": 1.932, "share_of_its_oxygens_on_Si": 0.29, "share_of_its_oxygens_on_Hf": 0.62}, "Tm": {"effective_coordination_number": 4.56, "oxygen_bond_angstrom": 2.181, "share_of_its_oxygens_on_Si": 0.39, "share_of_its_oxygens_on_Hf": 0.5}}, "Si_O_Si_bridges": 41, "oxygens_on_one_Si": 14, "O_O_bonds": 0}, "structure_from_the_learned_potentials": {"cell_angstrom": [10.5, 10.5, 30.0], "elements": "Si O Si O O Si Si O Si O O O O Si O Si O O O O Si O Si O O Si Si Si O O O O Si O O Si O O O Si O O O Si O Si O O O O O O O Si Si O O O O O O O Si Si Si O Si O O Si O O Hf Hf Hf Hf Hf O O O Hf Hf O Hf Hf O O O O O O Hf O O O O O O Hf Hf O Hf O O O O O O Hf O O O Hf O Hf O Hf Hf O O O O O Hf O Hf O O O O O Hf Hf O Hf Hf O O O O O O O O Tm Nb Tm O Nb O Tm Tm O O O O O O O O Nb O O O O O O Nb", "tags": "111100101001000000000101111000010101001010100010101100110001111111110011222122222111221121121212111112121112121222121121221212121221122121112122111111111111111111111111", "positions_angstrom": [[7.636, 4.956, 9.205], [3.739, 2.196, 12.526], [6.986, 9.104, 13.95], [4.036, 0.369, 15.549], [0.617, 8.298, 5.96], [5.634, 7.336, 8.641], [4.156, 3.79, 12.736], [6.863, 6.361, 9.091], [5.896, 2.231, 17.399], [8.092, 10.269, 8.037], [0.619, 5.64, 6.096], [4.809, 8.001, 9.919], [3.835, 1.949, 5.47], [0.667, 4.243, 6.926], [4.625, 6.351, 7.815], [8.202, 0.136, 6.442], [4.425, 3.103, 7.712], [7.179, 9.641, 5.63], [0.771, 4.534, 8.525], [8.822, 2.155, 8.671], [4.677, 1.736, 8.55], [3.314, 4.719, 11.687], [8.435, 2.931, 7.304], [2.24, 8.824, 9.854], [5.751, 4.031, 12.577], [2.203, 5.892, 11.919], [4.231, 1.059, 11.444], [1.352, 7.004, 6.556], [7.817, 1.752, 6.319], [5.42, 7.312, 5.469], [9.778, 3.491, 6.604], [10.229, 7.67, 9.755], [3.579, 0.453, 6.113], [7.832, 2.408, 12.368], [2.006, 3.444, 6.494], [3.521, 8.528, 10.81], [9.753, 10.49, 5.962], [1.272, 7.04, 8.19], [3.058, 7.337, 11.846], [5.799, 8.831, 6.035], [3.731, 9.991, 11.526], [2.869, 7.014, 6.008], [5.394, 9.056, 14.283], [7.788, 0.97, 9.085], [6.238, 1.427, 8.874], [0.658, 9.84, 6.458], [7.054, 3.992, 10.35], [2.009, 0.063, 5.903], [9.167, 5.384, 9.48], [0.725, 9.852, 8.067], [8.103, 0.483, 10.576], [4.573, 1.423, 17.944], [3.978, 0.544, 7.691], [3.627, 3.347, 6.316], [1.999, 7.575, 16.114], [2.831, 4.239, 16.946], [5.976, 8.555, 7.628], [4.214, 4.76, 5.717], [7.401, 4.099, 7.827], [8.2, 4.407, 17.094], [7.609, 10.307, 13.059], [3.916, 1.705, 9.982], [7.264, 3.892, 11.972], [0.208, 5.902, 9.4], [7.362, 0.926, 11.954], [3.799, 4.41, 14.193], [0.905, 8.518, 9.049], [8.284, 5.011, 12.402], [4.566, 9.791, 5.552], [4.319, 6.324, 6.212], [1.973, 2.624, 15.063], [1.131, 5.817, 10.713], [6.922, 4.416, 23.0], [9.509, 2.663, 24.098], [4.259, 9.665, 24.091], [2.451, 4.364, 18.883], [9.511, 9.663, 24.096], [8.362, 0.916, 24.524], [5.512, 6.164, 22.515], [2.791, 6.165, 22.711], [1.675, 4.416, 23.002], [5.562, 6.186, 20.446], [4.269, 0.79, 20.699], [10.416, 2.684, 20.407], [9.508, 6.162, 24.098], [5.553, 4.419, 24.474], [9.112, 7.763, 16.993], [9.33, 4.437, 20.668], [0.302, 7.918, 24.464], [0.771, 3.178, 18.631], [2.998, 6.904, 15.024], [1.675, 7.916, 22.994], [7.196, 7.637, 13.289], [8.361, 4.416, 24.526], [9.831, 0.555, 16.0], [0.302, 4.411, 24.472], [9.433, 5.957, 18.673], [1.408, 0.941, 20.74], [1.988, 4.826, 15.107], [2.854, 0.759, 19.171], [4.014, 9.562, 18.826], [6.924, 7.911, 22.996], [8.682, 6.105, 14.979], [2.788, 2.668, 22.714], [6.688, 0.907, 20.644], [5.278, 2.882, 16.069], [9.441, 7.854, 20.443], [0.264, 2.658, 22.516], [5.074, 2.734, 20.418], [8.043, 6.162, 22.704], [1.367, 4.404, 20.872], [5.509, 2.674, 22.515], [6.925, 0.916, 22.996], [2.788, 9.666, 22.703], [0.038, 9.696, 20.416], [5.551, 0.917, 24.463], [8.002, 0.725, 19.093], [5.426, 9.602, 20.347], [8.362, 7.909, 24.524], [6.879, 6.233, 18.944], [8.038, 2.668, 22.709], [3.112, 7.92, 24.521], [8.846, 2.548, 18.956], [4.259, 2.667, 24.101], [1.43, 7.951, 20.892], [1.673, 0.916, 22.997], [6.698, 7.977, 20.895], [3.112, 0.914, 24.522], [1.318, 5.669, 13.267], [0.261, 9.667, 22.51], [5.552, 7.916, 24.467], [8.207, 7.86, 18.841], [7.963, 4.423, 19.118], [3.111, 4.419, 24.531], [4.26, 6.166, 24.1], [0.117, 6.09, 20.42], [5.511, 9.662, 22.508], [3.207, 2.699, 19.696], [0.957, 6.325, 16.29], [6.599, 4.365, 20.877], [0.268, 6.161, 22.517], [9.28, 9.736, 18.747], [0.302, 0.911, 24.47], [8.035, 9.663, 22.714], [9.105, 6.741, 13.073], [3.487, 1.977, 16.043], [0.354, 2.273, 16.609], [1.118, 8.899, 15.965], [2.654, 8.04, 19.247], [1.694, 6.278, 19.087], [5.624, 9.551, 16.556], [5.118, 6.953, 14.635], [6.725, 9.404, 18.717], [4.214, 4.853, 19.904], [4.16, 7.726, 20.406], [0.036, 4.183, 15.73], [9.402, 0.859, 20.694], [6.219, 3.174, 18.706], [7.062, 1.138, 17.265], [1.515, 9.578, 18.983], [9.467, 5.628, 16.502], [5.588, 7.506, 16.454], [5.801, 0.963, 11.644], [2.933, 7.722, 17.433], [7.604, 9.388, 15.459], [2.144, 1.331, 17.326], [9.775, 8.648, 14.006], [9.675, 9.242, 15.708]]}, "structure_after_r2SCAN": {"cell_angstrom": [10.5, 10.5, 30.0], "elements": "Si O Si O O Si Si O Si O O O O Si O Si O O O O Si O Si O O Si Si Si O O O O Si O O Si O O O Si O O O Si O Si O O O O O O O Si Si O O O O O O O Si Si Si O Si O O Si O O Hf Hf Hf Hf Hf O O O Hf Hf O Hf Hf O O O O O O Hf O O O O O O Hf Hf O Hf O O O O O O Hf O O O Hf O Hf O Hf Hf O O O O O Hf O Hf O O O O O Hf Hf O Hf Hf O O O O O O O O Tm Nb Tm O Nb O Tm Tm O O O O O O O O Nb O O O O O O Nb", "tags": "111100101001000000000101111000010101001010100010101100110001111111110011222122222111221121121212111112121112121222121121221212121221122121112122111111111111111111111111", "positions_angstrom": [[7.696, 4.989, 9.183], [3.794, 2.175, 12.491], [7.291, 9.153, 14.072], [4.786, 0.935, 15.166], [0.617, 8.298, 5.96], [5.634, 7.336, 8.641], [4.314, 3.709, 12.768], [6.863, 6.361, 9.091], [6.565, 2.425, 17.381], [8.092, 10.269, 8.037], [0.619, 5.64, 6.096], [4.872, 7.994, 9.94], [3.835, 1.949, 5.47], [0.667, 4.243, 6.926], [4.625, 6.351, 7.815], [8.202, 0.136, 6.442], [4.425, 3.103, 7.712], [7.179, 9.641, 5.63], [0.771, 4.534, 8.525], [8.822, 2.155, 8.671], [4.677, 1.736, 8.55], [3.456, 4.743, 11.839], [8.435, 2.931, 7.304], [2.373, 8.877, 9.739], [5.88, 3.956, 12.518], [2.307, 5.883, 11.969], [4.302, 1.041, 11.436], [1.352, 7.004, 6.556], [7.817, 1.752, 6.319], [5.42, 7.312, 5.469], [9.778, 3.491, 6.604], [10.403, 7.682, 9.905], [3.579, 0.453, 6.113], [7.973, 2.401, 12.357], [2.006, 3.444, 6.494], [3.571, 8.541, 10.783], [9.753, 10.49, 5.962], [1.272, 7.04, 8.19], [3.03, 7.353, 11.759], [5.799, 8.831, 6.035], [3.81, 9.973, 11.532], [2.869, 7.014, 6.008], [5.744, 9.058, 14.586], [7.788, 0.97, 9.085], [6.238, 1.427, 8.874], [0.658, 9.84, 6.458], [7.24, 4.015, 10.367], [2.009, 0.063, 5.903], [9.212, 5.504, 9.422], [0.725, 9.852, 8.067], [8.138, 0.466, 10.559], [5.295, 1.423, 17.712], [3.978, 0.544, 7.691], [3.627, 3.347, 6.316], [2.491, 7.632, 16.057], [3.407, 4.426, 16.964], [5.976, 8.555, 7.628], [4.214, 4.76, 5.717], [7.401, 4.099, 7.827], [8.561, 4.74, 17.159], [7.711, 10.302, 13.032], [3.937, 1.682, 9.984], [7.414, 3.896, 11.987], [0.291, 5.894, 9.445], [7.439, 0.934, 11.948], [4.121, 4.11, 14.332], [0.979, 8.539, 9.066], [8.363, 5.054, 12.497], [4.566, 9.791, 5.552], [4.319, 6.324, 6.212], [2.313, 2.745, 15.185], [1.162, 5.686, 10.808], [7.608, 4.622, 23.039], [10.196, 2.869, 24.137], [4.945, 9.871, 24.13], [3.126, 4.525, 18.916], [10.198, 9.869, 24.135], [9.049, 1.122, 24.563], [6.199, 6.37, 22.554], [3.478, 6.371, 22.75], [2.362, 4.622, 23.041], [6.192, 6.391, 20.493], [4.926, 0.979, 20.671], [11.105, 2.866, 20.452], [10.195, 6.368, 24.136], [6.239, 4.625, 24.514], [9.624, 7.936, 17.011], [10.018, 4.624, 20.721], [0.989, 8.124, 24.503], [1.576, 3.171, 18.727], [3.537, 6.83, 15.091], [2.362, 8.122, 23.033], [7.49, 7.627, 13.545], [9.048, 4.622, 24.565], [10.396, 0.55, 15.909], [0.988, 4.617, 24.511], [10.099, 6.104, 18.712], [2.099, 1.15, 20.775], [2.335, 4.854, 15.204], [3.496, 0.968, 19.1], [4.628, 9.744, 18.822], [7.611, 8.117, 23.035], [9.381, 6.264, 14.949], [3.475, 2.874, 22.753], [7.358, 1.141, 20.733], [5.924, 3.297, 16.209], [10.119, 8.045, 20.443], [0.95, 2.864, 22.555], [5.774, 2.906, 20.49], [8.729, 6.368, 22.743], [2.066, 4.584, 20.888], [6.196, 2.88, 22.554], [7.612, 1.122, 23.035], [3.475, 9.873, 22.742], [0.682, 9.91, 20.453], [6.238, 1.123, 24.502], [8.627, 0.982, 19.132], [6.049, 9.789, 20.38], [9.049, 8.115, 24.563], [7.559, 6.432, 19.06], [8.724, 2.874, 22.748], [3.798, 8.126, 24.56], [9.58, 2.774, 18.914], [4.946, 2.873, 24.14], [2.111, 8.173, 20.913], [2.359, 1.122, 23.036], [7.358, 8.198, 20.936], [3.798, 1.12, 24.561], [1.545, 5.714, 13.392], [0.947, 9.873, 22.55], [6.239, 8.122, 24.506], [8.811, 8.095, 18.881], [8.602, 4.604, 19.197], [3.798, 4.625, 24.57], [4.947, 6.372, 24.139], [0.781, 6.287, 20.44], [6.198, 9.868, 22.547], [4.052, 2.862, 19.495], [1.472, 6.407, 16.412], [7.28, 4.558, 20.921], [0.954, 6.367, 22.556], [9.886, 9.968, 18.82], [0.989, 1.117, 24.509], [8.721, 9.869, 22.753], [9.394, 6.798, 12.972], [4.122, 2.34, 15.947], [0.916, 2.24, 16.717], [1.568, 8.862, 15.636], [3.264, 8.251, 19.221], [2.382, 6.468, 19.12], [6.12, 9.834, 16.69], [5.729, 6.958, 15.087], [7.348, 9.683, 18.778], [4.868, 5.032, 19.986], [4.816, 7.924, 20.377], [0.482, 4.239, 16.029], [10.053, 1.089, 20.734], [6.896, 3.216, 18.803], [7.795, 1.393, 17.244], [2.114, 9.793, 18.995], [9.962, 5.797, 16.57], [6.151, 7.755, 16.852], [5.876, 0.981, 11.646], [3.377, 8.053, 17.354], [8.05, 9.537, 15.485], [2.855, 1.416, 17.232], [10.043, 8.786, 13.795], [10.133, 9.288, 15.534]]}, "notes_on_the_results": {"known_limit": "Where our DFT code holds a lanthanide's 4f shell in the core, it uses pslibrary's PAW files with an added f projector. That projector was set by agreement with VASP, so a repeat in VASP isn't wholly independent. "}, "run_times": ["melt and quench of 2 cells with the learned potential PET-MAD, 64 runs (168 atoms): 2,195 to 6,364 s each on 4 vCPUs (AMD EPYC, Intel Xeon).", "r²SCAN relaxation in our DFT code, 128 runs (168 atoms): 156 to 834 s each on 16 vCPUs (AMD EPYC, Intel Xeon).", "HSE06 single point in our DFT code, 4 runs (168 atoms): 662 to 961 s each on 16 vCPUs (AMD EPYC)."]}